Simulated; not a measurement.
{"formula": "SrCuScS3", "space_group": "Cmcm", "property": "Seebeck coefficient against doping and temperature", "of": {"carriers": "holes"}, "method": {"name": "Boltzmann equation at a constant relaxation time, on r²SCAN's bands with spin–orbit coupling", "program": "The DFT code and BoltzTraP2 26.3.1", "known_error": "In our only tests with gaps over 1 eV in r²SCAN, on three oxides and TiCoSb, whose gaps reach 2.2 eV, it fell short of all 14 measured coefficients, typically by a third. Our checks add no k-points between the lines that a note describes, so a value can occasionally be off by several times what they show, above all where many bands cross near an edge, as in a supercell."}, "notes": ["Each mass is that of one parabolic band with as many holes and the same conductivity or Seebeck coefficient.", "The values without an axis are for grains of all orientations side by side.", "While one sign of carrier conducts, the coefficient depends on how the relaxation time changes with energy, and not on its length. The second set of values has scattering in proportion to the density of states, which in doped crystals missed measurements by more, nearly always falling short, and sometimes had the wrong sign.", "Doping only moves the Fermi level in the static crystal's bands, which is crude at 10²¹ per cm³. Phonon drag and polarons are left out, and whether the crystal can be so doped or so heated isn't calculated.", "The remaining notes are on the crystal's structure and ground state.", "r²SCAN puts Cu's and Ag's filled d levels too high, so such a compound's gap is typically 0.6 to 1.1 eV too narrow, and can close."], "caution": "Some of these results are doubtful; see the notes after them.", "structure": {"cell": {"a": 3.827, "b": 12.906, "c": 9.744}, "sites": [["Sr", "4c", 0, 0.2522, 0.25], ["Cu", "4c", 0, 0.5292, 0.25], ["Sc", "4a", 0, 0, 0], ["S", "4c", 0, 0.9275, 0.25], ["S", "8f", 0, 0.3679, 0.5587]], "relaxed_in": "r²SCAN", "starting_structure": "a calculated one, made by putting other elements into a structure from the Materials Project or the Crystallography Open Database and relaxing it with the learned potential PET-OMat"}, "values": {"net_doping_per_cm3": [1e+18, 1e+19, 1e+20, 1e+21], "seebeck_coefficient_microvolt_per_K": {"300 K": [493, 299, 138, 59], "600 K": [624, 427, 244, 106], "900 K": [675, 500, 308, 141]}, "seebeck_coefficient_with_scattering_by_density_of_states_microvolt_per_K": {"300 K": [425, 231, 66, 24], "600 K": [527, 331, 147, 42], "900 K": [561, 400, 210, 66]}, "seebeck_coefficient_by_axis_microvolt_per_K": {"a": {"300 K": [485, 291, 127, 53], "600 K": [608, 411, 228, 99], "900 K": [658, 486, 295, 136]}, "b": {"300 K": [487, 293, 128, 60], "600 K": [613, 417, 235, 129], "900 K": [664, 509, 320, 172]}, "c": {"300 K": [519, 326, 171, 67], "600 K": [661, 464, 276, 110], "900 K": [707, 521, 325, 140]}}, "conductivity_over_relaxation_time_1e18_per_ohm_m_s": {"300 K": [0.034, 0.33, 2.9, 21], "600 K": [0.027, 0.27, 2.5, 20], "900 K": [0.023, 0.22, 2.2, 18]}, "conductivity_over_relaxation_time_by_axis_1e18_per_ohm_m_s": {"a": {"300 K": [0.067, 0.66, 5.5, 33], "600 K": [0.048, 0.48, 4.4, 30], "900 K": [0.038, 0.37, 3.5, 28]}, "b": {"300 K": [0.012, 0.11, 0.97, 5.2], "600 K": [0.0084, 0.084, 0.77, 5.7], "900 K": [0.0072, 0.069, 0.67, 5.8]}, "c": {"300 K": [0.022, 0.22, 2.3, 26], "600 K": [0.024, 0.24, 2.4, 24], "900 K": [0.023, 0.23, 2.3, 21]}}, "undoped_seebeck_coefficient_microvolt_per_K": {"600 K": -98, "900 K": -106}, "undoped_seebeck_coefficient_with_scattering_by_density_of_states_microvolt_per_K": {"600 K": -331, "900 K": -318}, "undoped_seebeck_coefficient_by_axis_microvolt_per_K": {"a": {"600 K": -110, "900 K": -171}, "b": {"600 K": -491, "900 K": -338}, "c": {"600 K": 217, "900 K": 210}}, "undoped_conductivity_over_relaxation_time_1e18_per_ohm_m_s": {"600 K": 6.5e-05, "900 K": 0.0052}, "undoped_conductivity_over_relaxation_time_by_axis_1e18_per_ohm_m_s": {"a": {"600 K": 0.00012, "900 K": 0.0094}, "b": {"600 K": 3.3e-05, "900 K": 0.0025}, "c": {"600 K": 4.5e-05, "900 K": 0.0038}}, "undoped_carriers_of_each_sign_per_cm3": {"600 K": 1100000000000000.0, "900 K": 9.9e+16}, "fermi_level_below_the_valence_band_top_eV": {"300 K": [-0.08, -0.02, 0.06, 0.22], "600 K": [-0.23, -0.11, 0.02, 0.21], "900 K": [-0.42, -0.24, -0.06, 0.17]}, "conductivity_mass_in_electron_masses": {"300 K": [0.84, 0.85, 0.96, 1.3], "600 K": [1.1, 1.1, 1.1, 1.4], "900 K": [1.3, 1.3, 1.3, 1.6]}, "seebeck_mass_in_electron_masses": {"300 K": [1.0, 1.0, 1.2, 2.0], "600 K": [1.4, 1.4, 1.5, 1.9], "900 K": [1.6, 1.6, 1.7, 1.9]}, "highest_power_factor_over_relaxation_time_1e10_W_per_m_K2_s": {"300 K": 8.0, "600 K": 23, "900 K": 36}, "doping_at_that_power_factor_per_cm3": {"300 K": 6e+20, "600 K": 7e+20, "900 K": 9e+20}, "seebeck_coefficient_at_that_power_factor_microvolt_per_K": {"300 K": 74, "600 K": 122, "900 K": 151}, "with_a_coefficient_of_at_least_100_microvolt_per_K": {"highest_power_factor_over_relaxation_time_1e10_W_per_m_K2_s": {"300 K": 6.9}, "doping_at_that_power_factor_per_cm3": {"300 K": 3e+20}, "seebeck_coefficient_at_that_power_factor_microvolt_per_K": {"300 K": 101}}, "gap_of_these_bands_eV": 1.15}, "ground_state": {"method": "r²SCAN", "program": "dft", "energy_above_hull_meV_per_atom": 0, "magnetic_order": "none"}, "notes_on_the_results": {"notes": ["The undoped crystal's own electrons and holes change the coefficient by 10 μV/K or more up to 10¹⁸ per cm³ at 900 K, and the second set's often at heavier doping and lower temperature too. Those values hang on the gap, and on giving electrons and holes the same relaxation time. r²SCAN usually makes a gap too narrow. HSE06 gives these bands a gap of 1.88 eV.", "The bands have a gap of 1.15 eV, against a gap of 1.16 eV without spin–orbit coupling.", "Within 0.3 eV of their top, the valence bands have maxima at Γ (one valley), at Γ (one valley, 0.11 eV lower) and at Γ (one valley, 0.27 eV lower).", "The sums count the calculated bands' states within 1.2 eV of the band edges, with BoltzTraP2's limit on the Fermi function's argument (fd._FD_XMAX) set to 60. For the second set, our script finds the mean squared velocity at each energy in bins of 0.005 meV, on up to eight randomly shifted k-meshes.", "BoltzTraP2 interpolated the bands from 729 k-points that symmetry leaves distinct, and misses further points near the edges by about 1 meV. The crystal's lattice planes lie up to 9.7 Å apart, so each k-point near a band edge was put on a line of 16 across the zone, at right angles to those planes. As a check, the sums were repeated with lines of half as many, and with a Fourier series that is smoother from one line to the next, each time with other random shifts. That changes the given tables of Seebeck coefficients and conductivities by 3% or less, with a coefficient's size taken as at least 86 μV/K and at most 500.", "The undoped values hang on the gap, and the coefficient above all on the assumption that electrons and holes have the same relaxation time. At 600 and 900 K they hold only for a perfect crystal, since a real one's defects can outnumber so few carriers. At 300 K so few carriers cross the gap that they aren't given.", "The highest power factor is sought among the dopings of 10¹⁷ to 10²¹ per cm³ that give the coefficient the carriers' own sign, and leave the Fermi level within 0.5 eV of the gap. At 300 K its coefficient is under 100 μV/K in size, so the carriers' own conduction of heat would leave a poor thermoelectric."]}, "run_times": {"this_property": ["r²SCAN+SOC single point with band energies, 3 runs (12 atoms, 48 k-points): from 14 s (bands at 42 k-points) to 24 s (bands at 92 k-points) on 16 vCPUs (AMD EPYC), summing to 53 s.", "r²SCAN+SOC single point with band energies, 3 runs (12 atoms, 48 k-points): from 50 s (bands at 191 k-points) to 2.0 min (bands at 192 k-points) on 16 vCPUs (Intel Xeon), summing to 4.4 min.", "BoltzTraP2, band interpolation and Boltzmann transport, 3 runs (12 atoms, 11 bands): from 8 s to 16 s (both of those: 729 irreducible k-points) on 4 vCPUs (AMD EPYC), summing to 33 s.", "BoltzTraP2, band interpolation and search for valleys (12 atoms, 11 bands, 161 irreducible k-points): 3 s on 4 vCPUs (AMD EPYC).", "Together these used 86 vCPU-minutes."]}}